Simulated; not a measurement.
{"material": "amorphous Sb₂₁S₇₉", "nominal_atomic_percent": {"S": 79.0, "Sb": 21.0}, "how_its_cells_were_made": "A learned potential (a NEP) cooled 6 melts of about 100 atoms (starting temperature 1200 K) at 0.7 K/ps, under 0.3 GPa, and another, PET-MAD, annealed them. VASP, in r²SCAN+rVV10 without spin, then relaxed each glass's atoms and volume at 0 K. The melts were cooled under a load, which was chosen to bring six trial glasses near their measured densities. So fast a quench leaves more disorder than a real glass has, and the composition may really crystallise or unmix.", "cell": "Number 3 of 6. One cell's values scatter about the glass's.", "atoms_in_the_cell": {"S": 81, "Sb": 22}, "structure": {"method": "A learned potential's quench, last relaxed in r²SCAN+rVV10 by our DFT code.", "cubic_cell_side_angstrom": 14.145, "positions_angstrom": {"S": [[13.25, 10.95, 1.11], [6.87, 13.35, 12.96], [8.9, 5.28, 9.87], [1.55, 11.02, 6.56], [4.26, 9.67, 4.12], [4.08, 13.56, 8.34], [7.86, 10.15, 4.68], [7.48, 6.71, 1.3], [10.31, 8.82, 2.35], [6.23, 2.79, 10.7], [5.81, 7.14, 9.38], [13.74, 2.91, 8.94], [0.11, 6.49, 13.13], [2.99, 1.93, 10.27], [10.48, 12.2, 2.88], [8.6, 2.46, 7.89], [3.89, 5.28, 0.37], [1.26, 13.73, 0.92], [1.65, 2.95, 3.01], [12.87, 7.44, 5.37], [13.0, 1.28, 13.23], [7.37, 10.17, 11.34], [5.21, 10.49, 7.6], [5.43, 7.64, 12.87], [3.78, 0.05, 10.28], [11.0, 8.44, 10.81], [12.41, 11.79, 11.86], [9.15, 4.14, 1.97], [8.85, 5.95, 2.73], [6.75, 8.34, 2.11], [1.04, 5.0, 6.0], [12.75, 4.02, 1.28], [10.2, 1.37, 1.0], [8.38, 11.72, 5.89], [1.08, 8.7, 10.09], [13.18, 7.48, 2.16], [6.8, 12.96, 6.11], [4.59, 3.1, 9.54], [10.29, 13.81, 7.54], [6.36, 4.12, 12.33], [0.25, 4.25, 10.4], [3.99, 12.9, 2.4], [8.49, 0.29, 1.34], [8.16, 13.68, 10.07], [3.95, 6.0, 3.77], [11.08, 0.74, 5.99], [4.93, 10.51, 0.31], [8.52, 0.02, 12.0], [7.29, 0.5, 4.86], [7.39, 3.04, 2.61], [11.09, 1.42, 10.31], [6.0, 1.85, 5.66], [0.83, 13.0, 9.33], [11.55, 4.4, 6.19], [8.29, 5.86, 6.31], [8.89, 8.77, 8.2], [7.04, 1.81, 1.07], [0.1, 0.75, 11.73], [3.24, 14.09, 0.83], [5.6, 12.08, 1.47], [10.84, 6.87, 14.02], [12.61, 10.03, 8.25], [2.48, 8.14, 11.46], [11.71, 2.94, 9.06], [13.41, 5.98, 9.83], [4.35, 1.92, 4.39], [3.0, 0.5, 5.01], [12.65, 6.23, 3.72], [1.77, 1.39, 6.37], [9.97, 10.61, 13.52], [11.54, 13.92, 9.16], [0.64, 7.13, 8.81], [4.22, 11.26, 12.69], [3.19, 7.5, 6.93], [12.86, 0.55, 2.68], [8.93, 6.78, 13.45], [1.94, 2.84, 13.6], [10.96, 8.14, 5.67], [2.43, 8.26, 1.32], [11.15, 1.61, 2.84], [3.68, 3.23, 0.41]], "Sb": [[0.25, 1.99, 1.16], [2.98, 11.3, 8.55], [2.49, 8.03, 3.81], [10.42, 10.38, 9.41], [1.04, 6.22, 1.27], [3.49, 5.2, 6.03], [10.48, 6.38, 7.36], [13.64, 12.08, 7.42], [0.24, 2.9, 5.0], [8.08, 7.6, 10.27], [0.62, 12.47, 11.75], [4.92, 9.02, 10.9], [4.38, 5.58, 12.06], [12.07, 10.27, 3.19], [9.67, 2.88, 5.73], [5.29, 8.57, 6.11], [12.4, 4.87, 13.19], [8.57, 10.52, 2.28], [6.13, 12.21, 10.88], [11.42, 12.42, 0.31], [12.02, 9.37, 12.89], [7.31, 4.53, 8.15]]}}, "density": {"method": "The volume that VASP's r²SCAN+rVV10 gave after the learned potential's quench.", "known_error": "It was about 4% under the measured density in 32 chalcogenide glasses and films.", "g_per_cm3": 3.1}, "thermal_conductivity": {"method": "Calculated by the harmonic theory of Allen and Feldman, in r²SCAN+rVV10 without spin, by our plane-wave PAW DFT code. That relaxed the cell's atoms again at its volume, to 0.003 eV/Å, and found its force constants by perturbation theory, at 300 eV and Γ. They were interpolated to 4×4×4 wavevectors. The long-ranged forces of the Born charges are left out in this cell, where the filled and empty levels at that k-point, which may be a defect's, lie within 0.5 eV, and the levels there are smeared by 0.05 eV. A mode's diffusivity sums its couplings to the others by the heat flux, and we gave that sum's delta function a Gaussian's standard deviation of 0.51 meV, which is four spacings of the lower half of the modes. The modes have Bose–Einstein statistics, and the structure is frozen at every temperature. Anharmonicity, the long free paths of sound waves, any electrons' heat and a film's interfaces are left out.", "known_error": "It usually reads low, and it failed its check on changes. For about 35 chalcogenide glasses and films at room temperature, it gave a median of about 0.75 of the measured value, and 0.6 to 1.15 for eight in ten. Most bulk selenides read about 0.7, as did Ge₂Sb₂Te₅, the best-measured film, while one laboratory's films and two Te-rich glasses mostly read high. It followed the changes among bulk Ge–Ga–Se glasses, but among like tellurides it did worse than assuming none. Other temperatures are unchecked, and many such glasses soften or crystallise below 600 K.", "cautions": ["Some of these results are doubtful; see the notes after them."], "at_300_k_w_per_m_k": 0.161, "along_x_y_and_z_at_300_k_w_per_m_k": [0.16, 0.18, 0.142], "by_temperature_w_per_m_k": {"100 K": 0.142, "150 K": 0.152, "200 K": 0.157, "250 K": 0.159, "300 K": 0.161, "400 K": 0.162, "500 K": 0.163, "600 K": 0.164}, "notes_on_the_results": {"cautions": ["In this cell, some interpolated modes away from Γ are imaginary, and are left out."]}}, "run_times": ["r²SCAN+rVV10 relaxation, perturbation theory and Allen–Feldman sums in our DFT code (103 atoms): 618 s on 16 vCPUs (AMD EPYC)."]}